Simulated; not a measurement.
{"formula": "CsSnBi", "space_group": "P6_3mc", "property": "effective masses", "method": {"name": "r²SCAN+rVV10 without spin–orbit coupling or phonons, as the bare bands' conductivity masses, averaged over each edge's carriers at 300 K", "program": "The DFT code and BoltzTraP2 26.3.1"}, "notes": ["A carrier's mass is the harmonic mean over directions.", "The distance to the next band is the least at one k-point, among the states within 0.1 eV of the edge.", "Spin–orbit coupling on its heavy atoms can change the masses markedly.", "Coordinates of k are in the reciprocal axes of the conventional cell.", "The remaining notes are on the crystal's structure and ground state.", "The ground state's two gaps alone don't show whether spin–orbit coupling has inverted the bands.", "Without spin–orbit coupling, the gap in r²SCAN+rVV10 of a compound of Pb, Bi or Po can be far wider than the real one, as it is in PbTe and Bi₂Te₃."], "caution": "Some of these results are doubtful; see the notes after them.", "structure": {"cell": {"a": 4.575, "c": 14.146}, "sites": [["Cs", "2b", "1/3", "2/3", 0], ["Sn", "2a", 0, 0, 0.2024], ["Bi", "2b", "1/3", "2/3", 0.3035]], "relaxed_in": "r²SCAN+rVV10", "starting_structure": "a calculated one from the Alexandria database"}, "values": {"electron_mass_mₑ": 0.26, "electron_masses_by_direction_mₑ": {"in the ab plane": 0.28, "along c": 0.22}, "electron_density_of_states_mass_mₑ": 0.46, "effective_density_of_conduction_states_at_300_K_per_cm3": 7.9e+18, "conduction_bottom_at": "Γ", "distance_to_the_next_conduction_band_eV": 0.25, "hole_mass_mₑ": 0.19, "hole_masses_by_direction_mₑ": {"in the ab plane": 0.24, "along c": 0.14}, "hole_density_of_states_mass_mₑ": 0.65, "effective_density_of_valence_states_at_300_K_per_cm3": 1.3e+19, "valence_top_at": "near k = (0.05, 0.03, 0)", "distance_to_the_next_valence_band_eV": 0.62}, "ground_state": {"method": "r²SCAN+rVV10", "program": "dft", "energy_above_hull_meV_per_atom": 12, "magnetic_order": "none"}, "notes_on_the_results": {"notes": ["Spin–orbit coupling may invert these bands, which would make these masses false.", "The remaining notes are on the crystal's structure and ground state.", "The crystal lies 12 meV per atom above another structure of this formula, one from our own calculations in space group Imm2."], "on_the_method": {"known_error": "Spin–orbit coupling takes much of this crystal's gap, so these masses can be far off, which our tests don't cover."}}, "run_times": {"this_property": ["r²SCAN+rVV10 single point with band energies, 3 runs (6 atoms, 147 k-points): from 6 s (bands at 2 k-points) to 24 s (bands at 24 k-points) on 4 vCPUs, summing to 42 s.", "r²SCAN+rVV10 single point with band energies, 4 runs (6 atoms, 147 k-points): from 8 s (bands at 97 k-points) to 20 s (bands at 320 k-points) on 16 vCPUs, summing to 56 s.", "BoltzTraP2, band interpolation and Boltzmann transport (6 atoms, 3 bands, 267 irreducible k-points): 9 s on 4 vCPUs (AMD EPYC).", "Together these used 18 vCPU-minutes."]}}